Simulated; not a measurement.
{"formula": "Y2N", "space_group": "R-3m", "property": "electric field gradients and quadrupole couplings", "method": {"name": "r²SCAN+rVV10", "program": "dft", "known_error": "In our tests on 74 crystals, none a known magnet or with a U, 83 quadrupole couplings lay typically 10% from the measured ones, but small ones can be far off, and in four salts with nearly degenerate d orbitals Fe's Mössbauer splittings were mostly 1.6 to 3 times too large."}, "notes": ["The gradients are for atoms at rest. Vzz is the tensor's principal value of largest size. A coupling is the size of eQVzz/h, for the isotope's tabulated quadrupole moment Q (Stone, IAEA, INDC(NDS)-0833, 2021).", "The gradients are those of the magnetic state, whose order, uneven filling of the orbitals or slight distortion can give a site a gradient or an asymmetry that the structure's symmetry forbids. Where it makes a site's atoms differ, the largest is given. An NQR line leaves out the hyperfine field of that order, which would split it."], "caution": "Some of these results are doubtful; see the notes after them.", "values": {"sites": {"Y": {"Vzz_1e21_V_per_m2": -0.42, "asymmetry": 0.0}, "N": {"Vzz_1e21_V_per_m2": 0.4, "asymmetry": 0.0, "Vzz_axis": "along c", "isotope": "14N", "quadrupole_coupling_size_MHz": 0.199, "highest_NQR_line_MHz": 0.15}}}, "structure": {"cell": {"a": 3.509, "c": 17.685}, "sites": [["Y", "6c", 0, 0, 0.2585], ["N", "3a", 0, 0, 0]], "relaxed_in": "r²SCAN+rVV10", "starting_structure": "a calculated one from the Alexandria database"}, "ground_state": {"method": "r²SCAN+rVV10", "program": "dft", "energy_above_hull_meV_per_atom": 81, "magnetic_order": "antiferromagnetic"}, "notes_on_the_results": {"notes": ["By Löwdin's projections, N's p orbital along the axis of Vzz holds 1.40 electrons, and the two across it 1.41 each on average. These counts move charge from anions to cations, so they compare only between sites with like neighbours, and to about 0.03 electron. In our tests an imbalance of under 0.2 electron followed the gradient poorly.", "At Y, a coarser mesh of k-points may change the gradient by up to a quarter, or by 0.04 × 10²¹ V/m² where it is small.", "The remaining notes are on the crystal's structure and ground state.", "Only some starts reach its moments, and DFT often gives such a metal moments that the real one lacks, so this one's may not be real."]}, "run_times": {"this_property": ["r²SCAN+rVV10 single point with electric field gradients, 2 runs (6 atoms, spin-polarised): 98 s (1,600 k-points) and 2.0 min (3,456 k-points) on 16 vCPUs (AMD EPYC).", "r²SCAN+rVV10 single point (6 atoms, 2,000 k-points, spin-polarised): 86 s on 16 vCPUs (AMD EPYC).", "Together these used 82 vCPU-minutes."]}}